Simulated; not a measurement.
{"title": "HCl breaking the last Si–Ge back bond of (*Ge)SiH₂Cl, on Ge(111), with one H on each top Ge atom", "sort": "cleavage of the last back bond", "process": "chemical etching, by neutral molecules or atoms in a vacuum, with no ions, light or solvent", "equation": "(*Ge)SiH₂Cl + HCl(g) → *GeH + SiH₂Cl₂(g)", "notation": "A star marks an atom that is bound to the rest of the solid, a dot a dangling bond, and (g) one molecule or atom in the gas.", "surface": "Ge(111), with one H on each top Ge atom. In place of one H, a further Si atom with H, H and Cl was bound to the surface.", "molecules": ["HCl, hydrogen chloride"], "series": [{"series": "A molecule breaks one of a surface atom's bonds (the proton's relay: none; the surface: Ge(111), with one H on each top Ge atom; the site: 1; the bond: to *Ge (a back bond); the atom's end groups: H₂Cl; the atom's bonds to the solid: 1; the added atom: Si)", "what_changes": "the etchant", "here": "HCl"}, {"series": "A molecule breaks one of a surface atom's bonds (the etchant: HCl; the proton's relay: none; the surface: Ge(111), with one H on each top Ge atom; the site: 1; the bond: to *Ge (a back bond); the atom's bonds to the solid: 1; the added atom: Si)", "what_changes": "the atom's end groups", "here": "H₂Cl"}, {"series": "A molecule breaks one of a surface atom's bonds (the etchant: HX; the proton's relay: none; the surface: Ge(111), with one H on each top Ge atom; the site: 1; the bond: to *Ge (a back bond); the atom's end groups: H₂X; the atom's bonds to the solid: 1; the added atom: Si)", "what_changes": "the halogen X", "here": "Cl"}], "method": {"slab": "The slab was cut from the bulk crystal, with 3 bilayers and an H-capped back. The lowest bilayer and its H are held. For this record DFT relaxed all but the 27 held atoms of the slab's 75 (Ge₅₄SiH₁₉Cl), in a periodic cell of 12.00 by 12.00 Å at 120° (1.25 nm²) that is 27.5 Å high. The cell's sides and the held atoms' places were set beforehand, with our DFT code, another plane-wave PAW code.", "dft": "Plane-wave PAW DFT in VASP 6.6.1, with a cutoff of 500 eV, a 2×2 mesh of k-points shifted from Γ by 0.5 and 0.5 of a step, Gaussian smearing of 0.01 eV and a dipole correction. Each gas is one molecule in a box, at the same cutoff. The PAW datasets are VASP's Cl_h, Ge_GW, Ge_d, H_GW and Si, whose projectors are applied in real space on slabs. Of an element's two, the one with the d shell as valence is for its atoms in the bonds that the search named, those that leave, those bound to N, O or F before the step, and a gas's. Structures were converged on r²SCAN+rVV10's own forces, to 0.045 eV/Å unless a doubt says otherwise, by our optimiser, in which a learned potential only chooses the next point. Each energy is then a single point from a fresh start, with its total moment held at a whole number. Where a closed shell on a slab had orbitals that polarise easily, or a narrow gap, a start with opposed moments was tried too, and a triplet if that won, if the gap was narrow or, in r²SCAN+rVV10, if one atom had filled and empty levels close together. A molecule with a small gap was tried at other total moments. Other methods began from r²SCAN+rVV10's moments, and on a slab kept an open shell's total. The lowest state is given, and that search can miss a lower one. The values in HSE06-D3(BJ), rev-vdW-DF2 and RPBE are such single points on r²SCAN+rVV10's structures, and not those methods' own minima or saddles. RPBE has no dispersion term, so can put a state that dispersion binds, as it does a large adsorbed molecule, far too high. Short launches in RPBE start each run, seed its spins, and print the charges of r²SCAN+rVV10's orbitals, which they then hold still. Their energies and forces, of which VASP can warn, aren't used. HSE06's exact exchange is on VASP's coarser grid (PRECFOCK = Fast), which by an estimate puts about 1% of such cases off by 0.02 to 0.05 eV, or over 10% of a small value.", "search": "Paths were searched with the potential PET-MAD (PET-MAD-S 1.6, learned from r²SCAN without spin), with D3(BJ) added. From 1 choice of reacting atoms it relaxed 100 poses with the bonds half made, tried to climb from 6 of them to saddles, and drove the bonds from 10 other starts, and found 9 paths, repeats included. 3 of the lowest paths were then tried in DFT. The record gives one that runs downhill from the gas if there is one, and otherwise the lowest, preferring those without side reactions. Each saddle has a negative curvature in DFT, and was followed down on both sides. A lower path, or another reaction altogether, may exist. Any barrier between the gas and the path's start wasn't searched for in DFT. Beside those counts, a second search from 24 new starts, with another learned potential, offered DFT two further paths. The path that is given came from it. The lowest product was also sought by a second search, from new starts.", "clusters": "A value “on a cluster” is the slab's in HSE06-D3(BJ), plus the named method's less HSE06-D3(BJ)'s on H12Cl2Ge4Si, which is cut from each structure around the reacting atoms, with H on its 9 cut bonds. A gas is its own cluster. Those runs are PySCF's, all-electron and scalar-relativistic (X2C), with density fitting and no counterpoise correction. The functionals are in x2c-TZVPPall with added diffuse functions, and the VV10 and rVV10 terms are evaluated on densities that were converged without them. CCSD(T) is on restricted Hartree–Fock orbitals in x2c-TZVPPall, with a frozen core, and without the empty natural orbitals that MP2 and HSE06 hardly fill. MP2 adds those orbitals and the step to x2c-QZVPPall with diffuse functions, without extrapolating. Whatever the cluster leaves out, such as most of a molecule's binding by dispersion, stays the hybrid's. As a test of the cut, the change from r²SCAN+rVV10 to HSE06-D3(BJ) in the barrier differs by 0.00 eV between cluster and slab, or 0% of that value. In six steps of deposition, ωB97M-V's values on a cluster lay a mean 0.07 eV (6%) from its values on the whole slab in our DFT code, mostly binding more, and 0.19 eV (25%) for one adsorption.", "zero_point_terms": "They are harmonic, from the vibrations of 10 atoms at and around the reacting bonds, with all the others held. DFT's are from central differences of 0.03 Å, which soften the turning of an X–H, so that a free H₂'s or HF's reads up to about 200i cm⁻¹. "}, "known_errors": ["Where 17 saddles from the same search were set against experiments, mostly for small molecules on silicon and metals, r²SCAN+rVV10's energy from the gas was off by 0.38 eV on average (70% of their mean size), and too low in 16. Against seven measured activation energies of eliminations from silanes, halodisilanes and germanes in the gas, r²SCAN+rVV10 with zero-point terms was off by 0.18 eV on average (8%), and missed our mark on the changes between like reactions (0.28 eV off, or about 100% of their mean size). On those molecules ωB97M-V (7%) and CCSD(T) (5%) met our marks. The highest step of one atom's removal didn't predict the measured activation energies of eight whole etches of Si and SiO₂, and missed our mark. Three of those, all by halogens or their atoms, had a stage for which no path to a stable product was found, and the other five were off by 0.8 eV on average (about 80%). These checks, and any counts of repeated searches, are from calculations in our DFT code, another code. The quickest 26 of 28 steps that were searched afresh in both codes had the same sort of outcome, though in one a search found only a part of the path. Their r²SCAN+rVV10 barriers and other energies differed by a mean 0.018 eV (under 2%), and by at most 0.05 eV but for two reaction energies (0.13 and 0.28 eV), whose searches probably found different products. The other 2 weren't compared.", "In a random 44 steps with a whole barrier, a harder search from another seed moved that by a mean 0.04 eV (3%), and lowered no highest saddle by over 0.05 eV, but in two it found only a barrier 0.3 or 0.5 eV (5 or 48%) higher. Of eight with a partial or stray path, it lowered one by 1.05 eV (75% of those barriers' mean). Of 11 with no barrier, it gave a saddle in one. ", "Energies are electronic ones, extrapolated to no smearing, with no zero-point, thermal or entropy terms and no spin–orbit coupling. They hold for this slab and coverage, and the slab's size wasn't varied for this case."], "reacting_bonds": {"mechanism_searched": "The reacting Si atom gains Cl, and the Ge atom from which it parts gains H.", "site_and_mechanism": "directly", "bonds_to_form": ["Si72–Cl76", "Ge46–H77"], "bonds_to_break": ["Cl76–H77", "Si72–Ge46"]}, "outcome": "One saddle was found on the path.", "values": [{"quantity": "barrier", "definition": "The energy of the saddle less that of the path's start.", "eV": {"r²SCAN+rVV10": 1.4, "CCSD(T) on a cluster": 1.74, "HSE06-D3(BJ)": 1.52, "rev-vdW-DF2": 1.34, "RPBE": 1.6, "ωB97M-V on a cluster": 1.66}, "agreement": "The slab's 3 methods with dispersion span 0.18 eV, or 13% of r²SCAN+rVV10's value.", "zero_point_term_to_add_eV": {"r²SCAN+rVV10": -0.03}}, {"quantity": "saddle's energy from the gas", "definition": "The energy of the saddle less that of the reactants apart. It's negative where the saddle lies below the gas's level.", "eV": {"r²SCAN+rVV10": 1.19, "CCSD(T) on a cluster": 1.53, "HSE06-D3(BJ)": 1.28, "rev-vdW-DF2": 1.12, "RPBE": 1.63, "ωB97M-V on a cluster": 1.45}, "agreement": "The slab's 3 methods with dispersion agree on the sign, and span 0.16 eV, or 13% of r²SCAN+rVV10's value. RPBE, without dispersion, has the same sign as r²SCAN+rVV10.", "zero_point_term_to_add_eV": {"r²SCAN+rVV10": -0.01}}, {"quantity": "reverse barrier", "definition": "The energy of the saddle less that of the path's end.", "eV": {"r²SCAN+rVV10": 1.92, "CCSD(T) on a cluster": 2.23, "HSE06-D3(BJ)": 1.91, "rev-vdW-DF2": 1.76, "RPBE": 2.17, "ωB97M-V on a cluster": 2.19}, "agreement": "The slab's 3 methods with dispersion span 0.16 eV, or 8% of r²SCAN+rVV10's value.", "zero_point_term_to_add_eV": {"r²SCAN+rVV10": -0.07}}, {"quantity": "adsorption energy", "definition": "The energy of the path's start less that of the reactants apart. It's negative where the gas binds, before it reacts. Only places near the reacting sites were searched.", "eV": {"r²SCAN+rVV10": -0.21, "CCSD(T) on a cluster": -0.2, "HSE06-D3(BJ)": -0.25, "rev-vdW-DF2": -0.22, "RPBE": 0.02, "ωB97M-V on a cluster": -0.21}, "agreement": "The slab's 3 methods with dispersion agree on the sign, and span 0.04 eV, or 19% of r²SCAN+rVV10's value.", "zero_point_term_to_add_eV": {"r²SCAN+rVV10": 0.03}}, {"quantity": "reaction energy", "definition": "The energy of the products apart less that of the reactants apart. It's negative where the step releases energy. The surface after was relaxed from this path's end, and may not be in its lowest form.", "eV": {"r²SCAN+rVV10": -0.51, "CCSD(T) on a cluster": -0.39, "HSE06-D3(BJ)": -0.29, "rev-vdW-DF2": -0.41, "RPBE": -0.73, "ωB97M-V on a cluster": -0.44}, "agreement": "The slab's 3 methods with dispersion agree on the sign, and span 0.22 eV, or 43% of r²SCAN+rVV10's value. RPBE, without dispersion, has the same sign as r²SCAN+rVV10.", "zero_point_term_to_add_eV": {"r²SCAN+rVV10": 0.05}}, {"quantity": "reaction energy before anything leaves", "definition": "The energy of the path's end less that of the reactants apart.", "eV": {"r²SCAN+rVV10": -0.73, "CCSD(T) on a cluster": -0.69, "HSE06-D3(BJ)": -0.63, "rev-vdW-DF2": -0.64, "RPBE": -0.54, "ωB97M-V on a cluster": -0.75}, "agreement": "The slab's 3 methods with dispersion agree on the sign, and span 0.10 eV, or 14% of r²SCAN+rVV10's value. RPBE, without dispersion, has the same sign as r²SCAN+rVV10.", "zero_point_term_to_add_eV": {"r²SCAN+rVV10": 0.06}}, {"quantity": "desorption energy of what leaves", "definition": "The energy of the products apart less that of the path's end. It includes the surface's relaxation afterwards, and no barrier to it was searched for.", "eV": {"r²SCAN+rVV10": 0.22, "CCSD(T) on a cluster": 0.3, "HSE06-D3(BJ)": 0.34, "rev-vdW-DF2": 0.23, "RPBE": -0.19, "ωB97M-V on a cluster": 0.31}, "agreement": "The slab's 3 methods with dispersion agree on the sign, and span 0.12 eV, or 55% of r²SCAN+rVV10's value. RPBE, without dispersion, has the opposite sign to r²SCAN+rVV10.", "zero_point_term_to_add_eV": {"r²SCAN+rVV10": -0.01}}], "rate_constants": {"about": "log₁₀ of rates in s⁻¹ over one saddle at one site, by harmonic transition-state theory. Each takes its method's energies, and r²SCAN+rVV10's quantum vibrations of the atoms that the zero-point terms cover, with those under 50 cm⁻¹ raised to that. The spread is that of the methods with dispersion. It isn't the whole error, since tunnelling, other paths, anharmonic motion and the other atoms' entropy are left out. None is given where a barrier is too low for the theory, or from a molecule that the method binds by under 3kT. They haven't been checked against measurements, and aren't rates of growth or etching.", "tables": [{"of": "From the gas over the saddle. It's for a free site and an ideal gas at 1 Torr, and holds while adsorbed molecules mostly desorb again. None is given where they would mostly fill the site.", "rates": [{"celsius": 25, "log10_per_second": {"r²SCAN+rVV10": -17.5, "CCSD(T) on a cluster": -23.3, "HSE06-D3(BJ)": -18.9, "rev-vdW-DF2": -16.3, "RPBE": -24.8, "ωB97M-V on a cluster": -21.8}, "spread_in_decades": 7.0}, {"celsius": 250, "log10_per_second": {"r²SCAN+rVV10": -8.9, "CCSD(T) on a cluster": -12.2, "HSE06-D3(BJ)": -9.7, "rev-vdW-DF2": -8.2, "RPBE": -13.1, "ωB97M-V on a cluster": -11.4}, "spread_in_decades": 4.0}, {"celsius": 600, "log10_per_second": {"r²SCAN+rVV10": -4.3, "CCSD(T) on a cluster": -6.2, "HSE06-D3(BJ)": -4.7, "rev-vdW-DF2": -3.8, "RPBE": -6.7, "ωB97M-V on a cluster": -5.7}, "spread_in_decades": 2.4}]}, {"of": "From the path's start over the saddle. The molecule can desorb instead, so this doesn't rank gases by how readily they react.", "rates": [{"celsius": 25, "log10_per_second": {"r²SCAN+rVV10": -11.5, "CCSD(T) on a cluster": -17.2, "HSE06-D3(BJ)": -13.6, "rev-vdW-DF2": -10.4, "RPBE": null, "ωB97M-V on a cluster": -15.8}, "spread_in_decades": 6.8}, {"celsius": 250, "log10_per_second": {"r²SCAN+rVV10": -1.7, "CCSD(T) on a cluster": -5.0, "HSE06-D3(BJ)": -2.9, "rev-vdW-DF2": -1.1, "RPBE": null, "ωB97M-V on a cluster": -4.2}, "spread_in_decades": 3.9}]}, {"of": "Backwards from the path's end over the saddle. The molecule can desorb instead, so this doesn't rank gases by how readily they react.", "rates": [{"celsius": 25, "log10_per_second": {"r²SCAN+rVV10": -19.2, "CCSD(T) on a cluster": -24.3, "HSE06-D3(BJ)": -19.0, "rev-vdW-DF2": -16.5, "RPBE": null, "ωB97M-V on a cluster": -23.7}, "spread_in_decades": 7.8}, {"celsius": 250, "log10_per_second": {"r²SCAN+rVV10": -5.6, "CCSD(T) on a cluster": -8.5, "HSE06-D3(BJ)": -5.5, "rev-vdW-DF2": -4.1, "RPBE": null, "ωB97M-V on a cluster": -8.2}, "spread_in_decades": 4.4}, {"celsius": 600, "log10_per_second": {"r²SCAN+rVV10": null, "CCSD(T) on a cluster": -0.1, "HSE06-D3(BJ)": 1.7, "rev-vdW-DF2": null, "RPBE": null, "ωB97M-V on a cluster": 0.1}}]}]}, "notes": ["A separate search over sites and conformers found no product of this equation alone that lies more than 0.05 eV below this path's."], "states": {"about": "All of these are r²SCAN+rVV10's, unless a key names another method. An atom's number is its place in the cell, and a bonded neighbour is any atom within about 1.3 times the sum of the covalent radii, which at a saddle can be a mere contact. Energies count from the surface before the step, with any arriving gas far away. An imaginary wavenumber is from DFT's curvature along a direction that the optimiser's model gave, so its size is roughly a lower limit. Stiff vibrations are the harmonic ones above 1300 cm⁻¹, of the atoms around the reacting bonds alone. A slab's gap and edges are those of the whole thin slab at its k-points, surface states and underside included, so they aren't the material's own. Those points omit Γ, so they can overstate even the slab's gap, and serve only to compare states. Where a molecule has no bound empty level, its LUMO is a state of its box. The dipole is the whole cell's, and is positive where its positive end is on top. Bader's charges are left out where their basins were doubtful, and on a slab with covalent bonds between like atoms, where their signs can mislead. Hirshfeld's are on another scale, and are usually several times smaller. ", "in_order": [{"state": "the surface before the step", "is": "a minimum", "lengths_Å": {"Si72–Ge46": 2.37}, "stiff_vibrations_per_cm": [2207, 2221], "bonded_neighbours_Å": {"Ge46": "Si72 2.37, Ge39 2.44, Ge40 2.44, Ge37 2.44", "Si72": "H73 1.48, H74 1.48, Cl75 2.06, Ge46 2.37"}, "hirshfeld_charges_e": {"Ge46": -0.01, "Si72": 0.24}, "gap_eV": {"r²SCAN+rVV10": 1.49, "HSE06-D3(BJ)": 1.82}, "band_edges_from_the_vacuum_eV": {"r²SCAN+rVV10": {"highest_filled": -4.82, "lowest_empty": -3.33}, "HSE06-D3(BJ)": {"highest_filled": -5.01, "lowest_empty": -3.19}}, "dipole_e_Å": -0.09}, {"state": "the arriving gas", "is": "a molecule of HCl", "lengths_Å": {"Cl76–H77": 1.28}, "stiff_vibrations_per_cm": [2979], "bonded_neighbours_Å": {"Cl76": "H77 1.28", "H77": "Cl76 1.28"}, "hirshfeld_charges_e": {"Cl76": -0.11, "H77": 0.11}, "homo_lumo_gap_eV": {"r²SCAN+rVV10": 7.79, "HSE06-D3(BJ)": 8.3}}, {"state": "the path's start", "is": "a minimum", "energy_eV": -0.21, "lengths_Å": {"Si72–Cl76": 4.58, "Ge46–H77": 4.79, "Cl76–H77": 1.29, "Si72–Ge46": 2.37}, "stiff_vibrations_per_cm": [2206, 2222, 2814], "bonded_neighbours_Å": {"Ge46": "Si72 2.37, Ge37 2.44, Ge39 2.44, Ge40 2.45", "Si72": "H73 1.48, H74 1.48, Cl75 2.08, Ge46 2.37", "Cl76": "H77 1.29", "H77": "Cl76 1.29"}, "hirshfeld_charges_e": {"Ge46": -0.01, "Si72": 0.24, "Cl76": -0.09, "H77": 0.07}, "gap_eV": {"r²SCAN+rVV10": 1.49, "HSE06-D3(BJ)": 1.82}, "dipole_e_Å": -0.17}, {"state": "the saddle", "is": "a saddle", "energy_eV": 1.19, "lengths_Å": {"Si72–Cl76": 2.72, "Ge46–H77": 1.81, "Cl76–H77": 1.84, "Si72–Ge46": 2.7}, "angles_deg": {"H77–Cl76–Si72": 37, "Ge46–Si72–Cl76": 83, "Cl76–H77–Ge46": 156, "Si72–Ge46–H77": 37}, "imaginary_wavenumber_per_cm": 527, "stiff_vibrations_per_cm": [1449, 2149, 2282], "bonded_neighbours_Å": {"Ge46": "H77 1.81, Ge39 2.44, Ge40 2.45, Ge37 2.45, Si72 2.70", "Si72": "H74 1.47, H73 1.49, H77 1.66, Cl75 2.03, Cl76 2.72, Ge46 2.70", "Cl76": "Si72 2.72", "H77": "Si72 1.66, Ge46 1.81"}, "hirshfeld_charges_e": {"Ge46": 0.07, "Si72": 0.29, "Cl76": -0.25, "H77": -0.03}, "gap_eV": {"r²SCAN+rVV10": 1.49, "HSE06-D3(BJ)": 1.82}, "dipole_e_Å": -0.47}, {"state": "the path's end", "is": "a minimum", "energy_eV": -0.73, "lengths_Å": {"Si72–Cl76": 2.04, "Ge46–H77": 1.55, "Cl76–H77": 3.21, "Si72–Ge46": 4.22}, "stiff_vibrations_per_cm": [2031, 2264, 2288], "bonded_neighbours_Å": {"Ge46": "H77 1.55, Ge40 2.43, Ge37 2.44, Ge39 2.44", "Si72": "H73 1.47, H74 1.47, Cl75 2.04, Cl76 2.04", "Cl76": "Si72 2.04", "H77": "Ge46 1.55"}, "hirshfeld_charges_e": {"Ge46": 0.05, "Si72": 0.33, "Cl76": -0.08, "H77": -0.07}, "gap_eV": {"r²SCAN+rVV10": 1.48, "HSE06-D3(BJ)": 1.82}, "dipole_e_Å": -0.12}, {"state": "the surface after the step", "is": "a minimum", "lengths_Å": {"Ge46–H77": 1.54}, "stiff_vibrations_per_cm": [2037], "bonded_neighbours_Å": {"Ge46": "H77 1.54, Ge40 2.44, Ge39 2.44, Ge37 2.44", "H77": "Ge46 1.54"}, "hirshfeld_charges_e": {"Ge46": 0.05, "H77": -0.06}, "gap_eV": {"r²SCAN+rVV10": 1.49, "HSE06-D3(BJ)": 1.82}, "band_edges_from_the_vacuum_eV": {"r²SCAN+rVV10": {"highest_filled": -4.69, "lowest_empty": -3.2}, "HSE06-D3(BJ)": {"highest_filled": -4.87, "lowest_empty": -3.05}}, "dipole_e_Å": 0.0}, {"state": "the leaving gas", "is": "a molecule of SiH₂Cl₂", "lengths_Å": {"Si72–Cl76": 2.04}, "stiff_vibrations_per_cm": [2262, 2276], "bonded_neighbours_Å": {"Si72": "H73 1.47, H74 1.47, Cl76 2.04, Cl75 2.04", "Cl76": "Si72 2.04"}, "hirshfeld_charges_e": {"Si72": 0.35, "Cl76": -0.11}, "homo_lumo_gap_eV": {"r²SCAN+rVV10": 7.39, "HSE06-D3(BJ)": 8.03}}]}, "structures": {"about": "Positions in Å of the reacting groups and the atoms that hold them, with the vacuum along +z. The minima and saddles are r²SCAN+rVV10's. The slab is periodic in its plane, so two bonded atoms may be printed a cell apart.", "the path's start": "Ge37 1.99 8.09 14.07; Ge39 4.00 4.61 14.07; Ge40 6.00 8.08 14.05; Ge46 4.00 6.93 14.84; Si72 4.14 7.04 17.20; H73 5.34 6.34 17.71; H74 4.14 8.44 17.69; Cl75 2.49 6.12 18.09; Cl76 0.24 9.03 18.56; H77 1.00 8.00 18.41", "the saddle": "Ge37 1.96 8.11 14.10; Ge39 4.01 4.56 14.07; Ge40 6.05 8.10 14.06; Ge46 4.01 6.92 14.71; Si72 4.74 6.53 17.28; H73 5.86 5.88 16.54; H74 5.32 7.65 18.05; Cl75 3.95 4.97 18.31; Cl76 2.46 7.92 17.78; H77 3.51 7.24 16.43", "the path's end": "Ge37 2.00 8.08 14.06; Ge39 4.00 4.61 14.09; Ge40 6.00 8.08 14.05; Ge46 4.00 6.93 14.83; Si72 3.73 5.07 18.61; H73 4.07 4.52 17.29; H74 4.69 6.09 19.07; Cl75 3.71 3.54 19.95; Cl76 1.88 5.92 18.50; H77 4.03 6.98 16.38"}, "run_times": ["relaxations with the learned potential PET-MAD and D3(BJ) (75 atoms): 56 s on 8 vCPUs (AMD EPYC).", "search for the step's paths with the learned potential PET-MAD and D3(BJ) (77 atoms): 1,343 s on 16 vCPUs (Intel Xeon).", "starts for a second search with the learned potential PET-MAD and D3(BJ) (77 atoms): 217 s on 8 vCPUs (AMD EPYC).", "searches for saddles and their ends with a learned potential, and not DFT (77 atoms): 39 s on one shared H100.", "single points on a second search's paths with the learned potential PET-MAD and D3(BJ) (77 atoms): 75 s on 4 vCPUs (AMD EPYC).", "search for the lowest product with the learned potential PET-MAD and D3(BJ) (77 atoms): 135 s on 16 vCPUs (AMD EPYC).", "first guesses at the step's saddles with the learned potential PET-MAD and D3(BJ) (77 atoms): 302 s on 16 vCPUs (AMD EPYC).", "relaxations with a learned potential, and not DFT (72 atoms): 21 s on one shared H100.", "checks of the proposed structures with the learned potential PET-MAD and D3(BJ) (77 atoms): 25 s on 8 vCPUs (AMD EPYC).", "single points of a molecule or a capped cluster in HSE06-D3(BJ), ωB97M-V, r²SCAN+rVV10, in a triple-zeta basis, in PySCF, 4 runs (2 to 17 atoms): 6 to 175 s each on 8 vCPUs (AMD EPYC, Intel Xeon).", "CCSD(T) of a molecule or a capped cluster in a triple-zeta basis, with MP2 in a quadruple-zeta one, in PySCF, 5 runs (14 to 19 atoms): 308 to 2,846 s each on 16 vCPUs (AMD EPYC, Intel Xeon).", "CCSD(T) of a molecule or a capped cluster in a triple-zeta basis, with MP2 in a quadruple-zeta one, in PySCF, 2 runs (2 to 5 atoms): 8 to 15 s each on 8 vCPUs (AMD EPYC).", "single points of a molecule or a capped cluster in HSE06-D3(BJ), ωB97M-V, r²SCAN+rVV10, in a triple-zeta basis, in PySCF, 3 runs (19 atoms): 151 to 154 s each on 16 vCPUs (Intel Xeon)."]}